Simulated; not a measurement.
{"formula": "CrNbF6", "space_group": "I4/mmm", "property": "phonon spectrum", "method": {"name": "harmonic phonons by finite displacements in r²SCAN+U", "program": "Our DFT code for the forces and phonopy 4.13 for the dynamical matrices, with our own scripts for the force constants, their interpolation and the sums", "known_error": "In our tests of r²SCAN, 11 of 136 crystals with a measured structure had an imaginary mode, and in 7 crystals whose lowest mode was at 20i to 73i cm⁻¹, VASP's lay within 9 cm⁻¹ of it. Those tests had phonopy's usual interpolation, and not this one, which hasn't been tested against measurement. It's least sure for the softest sound waves, which it can make too stiff or too soft, above all in layers, chains or molecules."}, "notes": ["The force constants are from frozen waves at 4 distinct wavevectors, on a superlattice that is at least 11 Å across.", "The LO–TO splitting is from Born charges and ε∞ found by perturbation theory in our DFT code with PBEsol+U, on the crystal as relaxed in PBEsol+U, with a U of 2.8 eV on Cr and 3.5 eV on Nb, so the longitudinal modes and the highest frequency are less sure than the rest.", "The optical frequencies at Γ are without the shift of the longitudinal modes.", "The zone's boundary is listed only where a wave doubles the cell.", "A negative frequency is an imaginary one.", "Wavevectors q are in the reciprocal axes of the conventional cell.", "The remaining notes are on the crystal's structure and ground state.", "A real form can lie above another if it is made at high pressure or temperature. DFT can also misrank two forms, as r²SCAN puts rutile above anatase, and hcp Co above bcc.", "r²SCAN+U can choose the wrong magnetic order, or give one to a crystal that really has none."], "caution": "Some of these results are doubtful; see the notes after them.", "structure": {"cell": {"a": 5.659, "c": 8.593}, "sites": [["Cr", "2a", 0, 0, 0], ["Nb", "2b", 0, 0, 0.5], ["F", "4e", 0, 0, 0.2776], ["F", "8h", 0.2474, 0.2474, 0]], "relaxed_in": "r²SCAN+U (U = 1 eV on Cr)", "starting_structure": "a calculated one from the Materials Project"}, "values": {"has_imaginary_modes": true, "most_imaginary_frequency_cm-1": -49, "most_imaginary_at": "Γ", "highest_frequency_cm-1": 673, "optical_frequencies_at_gamma_cm-1": [-49, -32, -32, 105, 105, 142, 161, 190, 190, 204, 207, 218, 218, 333, 333, 513, 531, 531, 531, 566, 654], "highest_longitudinal_frequency_at_gamma_cm-1": 673, "frequencies_at_zone_boundary_cm-1": {"q = (0, 0, 1)": [-49, 27, 27, 67, 67, 100, 107, 123, 123, 146, 168, 168, 206, 217, 217, 247, 339, 339, 512, 531, 531, 592, 601, 644], "q = (1/2, 1/2, 0)": [-30, 58, 68, 70, 87, 101, 118, 127, 136, 157, 168, 175, 183, 185, 191, 213, 352, 367, 522, 532, 533, 574, 611, 638], "q = (1/2, 0, 1/2)": [58, 61, 64, 93, 109, 114, 114, 132, 143, 162, 176, 184, 200, 212, 230, 265, 268, 283, 483, 544, 545, 560, 659, 660]}, "dispersion_cm-1": {"(ζ, 0, 0)": {"ζ = 0": [-49, -32, -32, 0, 0, 0, 105, 123, 142, 161, 190, 190, 204, 207, 218, 234, 333, 334, 513, 531, 531, 566, 654, 666], "ζ = 1/4*": [5, 22, 28, 52, 72, 86, 111, 129, 136, 156, 189, 195, 199, 204, 215, 245, 309, 315, 495, 532, 548, 570, 652, 665], "ζ = 1/2*": [31, 60, 71, 98, 109, 111, 114, 127, 141, 162, 178, 186, 188, 223, 229, 263, 268, 284, 483, 530, 558, 578, 641, 660], "ζ = 3/4*": [51, 52, 70, 80, 92, 96, 121, 123, 131, 134, 173, 177, 193, 214, 232, 240, 313, 322, 494, 528, 549, 587, 619, 650], "ζ = 1": [-49, 27, 27, 67, 67, 100, 107, 123, 123, 146, 168, 168, 206, 217, 217, 247, 339, 339, 512, 531, 531, 592, 601, 644]}, "(ζ, ζ, 0)": {"ζ = 0": [-49, -32, -32, 0, 0, 0, 105, 123, 142, 161, 190, 190, 204, 207, 218, 234, 333, 334, 513, 531, 531, 566, 654, 666], "ζ = 1/8*": [-31, 4, 13, 20, 24, 80, 106, 127, 139, 159, 190, 194, 194, 205, 217, 243, 309, 337, 513, 532, 532, 568, 653, 664], "ζ = 1/4*": [-30, 24, 38, 63, 80, 111, 111, 127, 151, 158, 173, 190, 195, 206, 209, 240, 287, 344, 515, 532, 533, 571, 645, 656], "ζ = 3/8*": [-29, 42, 58, 77, 98, 106, 118, 130, 151, 154, 161, 184, 188, 191, 195, 212, 339, 350, 519, 532, 532, 573, 624, 644], "ζ = 1/2": [-30, 58, 68, 70, 87, 101, 118, 127, 136, 157, 168, 175, 183, 185, 191, 213, 352, 367, 522, 532, 533, 574, 611, 638]}, "(0, 0, ζ)": {"ζ = 0": [-49, -32, -32, 0, 0, 0, 105, 105, 142, 186, 190, 190, 204, 218, 218, 236, 333, 333, 513, 531, 531, 531, 654, 673], "ζ = 1/4*": [-49, -22, -22, 13, 13, 40, 108, 108, 143, 177, 187, 187, 204, 218, 218, 238, 335, 335, 512, 531, 531, 535, 653, 669], "ζ = 1/2*": [-48, 15, 15, 37, 37, 73, 116, 116, 144, 151, 180, 180, 205, 218, 218, 242, 337, 337, 512, 532, 532, 547, 648, 655], "ζ = 3/4*": [-48, 24, 24, 59, 59, 95, 120, 122, 122, 146, 172, 172, 206, 217, 217, 245, 339, 339, 512, 531, 531, 568, 627, 646], "ζ = 1": [-49, 27, 27, 67, 67, 100, 107, 123, 123, 146, 168, 168, 206, 217, 217, 247, 339, 339, 512, 531, 531, 592, 601, 644]}}, "density_of_states": {"bin_width_cm-1": 40, "percent_of_modes": [3, 12, 12, 13, 15, 9, 3, 3, 4, 0, 0, 0, 4, 10, 2, 2, 7], "percent_imaginary": 1.2}, "mean_frequency_cm-1": null, "zero_point_energy_meV_per_atom": null, "vibrational_entropy_J_per_K_mol_atoms": null, "isochoric_heat_capacity_J_per_K_mol_atoms": null}, "ground_state": {"method": "r²SCAN+U", "program": "our DFT code", "energy_above_hull_meV_per_atom": 41, "magnetic_order": "antiferromagnetic"}, "notes_on_the_results": {"notes": ["For the interpolation, each force constant, apart from the dipoles' part, which is summed by Ewald's method, is shared among its pair's periodic images, with weights that fall as the seventh power of their distance, and the shares are then adjusted to meet Born and Huang's conditions of rotational invariance and zero stress. That leaves the modes at the superlattice's own wavevectors as they were calculated.", "There are imaginary modes at 3 of the 4 wavevectors that were calculated. The lowest calculated mode is 49i cm⁻¹ at Γ. It has 100% of its kinetic energy on F, and moves the atoms mostly perpendicular to c. F moves furthest. So the crystal would distort at 0 K, unless zero-point motion prevents it. Heat can make such a structure stable, which harmonic phonons can't show.", "The sums over the modes don't count as values, since they need every mode to be real. With every imaginary mode, which is 1.2% of all, taken as a real one of the same size, the sums over the zone give a mean frequency of 259 cm⁻¹, a zero-point energy of 48.2 meV per atom, and at 298 K an entropy of 29.7 and a heat capacity of 21.1 J/(K·mol of atoms). The lowest gap in the spectrum runs from 367 to 483 cm⁻¹.", "The forces are those of its calculated antiferromagnetic order at 0 K.", "The dispersion's lines are in the reciprocal axes of the conventional cell, and run from Γ up to the wave that doubles the primitive cell. A point with * is interpolated, which is least sure for the lowest branches, and can make a real mode imaginary, or an imaginary one real. At ζ = 0 the longitudinal modes have their shift for that direction.", "The remaining notes are on the crystal's structure and ground state.", "Another structure of this formula, one built by analogy with a form of NbVF₆, in space group P-1, lies 9 meV per atom below the crystal.", "The crystal has moments on Nb, which has no U, and in our tests on such compounds the gap in r²SCAN+U was typically a third of HSE06's."]}, "run_times": {"this_property": ["Our DFT code, r²SCAN+U single point, 25 runs (spin-polarised): from 12 s (16 atoms, 256 k-points) to 2.0 min (32 atoms, 128 k-points) on 16 vCPUs (AMD EPYC), summing to 28 min.", "Our DFT code, PBEsol+U single point, 4 runs (16 atoms, 36 k-points, spin-polarised): from 6 s to 8 s (light settings) on 4 vCPUs (AMD EPYC), summing to 29 s.", "Our DFT code, PBEsol+U search for the lowest filling of the orbitals, 2 runs (16 atoms, 8 k-points, spin-polarised, light settings): 3 to 22 s each on 4 vCPUs (AMD EPYC).", "Our DFT code, PBEsol+U relaxation, 2 runs (16 atoms, 36 k-points, spin-polarised): 14 s (4 steps) and 19 s (8 steps) on 4 vCPUs (AMD EPYC).", "Our DFT code, PBEsol+U relaxation (16 atoms, 150 k-points, spin-polarised, 2 steps): 9 s on 16 vCPUs (AMD EPYC).", "Our DFT code, PBEsol+U single point with band energies, 2 runs (16 atoms, 150 k-points, spin-polarised): 10 s (bands at 44 k-points) and 10 s (bands at 24 k-points) on 16 vCPUs (AMD EPYC).", "Our DFT code, PBEsol+U DFPT permittivity and Born charges with their ground state (16 atoms, 75 k-points, 144-point k-mesh for the field's response in a reduced basis, spin-polarised): 1.8 min on 16 vCPUs (AMD EPYC).", "phonopy, phonon spectrum and thermal properties from given force constants (8 atoms): 3 s on 4 vCPUs (AMD EPYC).", "phonopy, phonon spectrum and thermal properties from given force constants (8 atoms): 14 s on 1 vCPU (Intel Xeon).", "phonopy, phonon density of states from given force constants (8 atoms): 6 s on 1 vCPU (Intel Xeon).", "phonopy, phonon dispersion from given force constants (8 atoms): 1 s on 1 vCPU (Intel Xeon).", "Together these used 8.2 vCPU-hours."]}}